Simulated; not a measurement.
{"formula": "C6H6CdN4O4", "space_group": "P-1", "property": "orbital make-up of the electronic states", "method": {"name": "r²SCAN+rVV10, with Löwdin's projections of the states", "program": "our DFT code", "known_error": "In our tests on 61 crystals, our DFT code and VASP agreed within 0.05 eV on a centre and 1 point on a share nine times in ten, but another choice of orbitals often changes a share by 10 to 60% of itself, and typically moves a centre by 0.1 eV, or by 0.3 for an early metal's d and 0.7 for a metal's p."}, "notes": ["Our DFT code projects the states on free atoms' orbitals, made orthogonal by Löwdin's method, and our own script averages over energy, so counts and shares are approximate.", "A shell's centre is the mean energy of the middle 80% of its filled states, over all its element's atoms, and its marks are the means around their 10% and 90% points. Its count includes its share of the bonds, so a formally empty shell has one too.", "In our tests against measurement (in arXiv:1505.05245 and arXiv:2007.11150), r²SCAN put the d states of Zn and Cd 1.6 to 3.2 eV too high.", "Energies are from the valence-band top, and states are counted down to −12 eV, or −17 for Cd 4d. A shell may have gaps between its marks, so its centre is a mean and needn't be a level. Weight in a distant band can pull a mark far out, and the centre too.", "The shares of the highest filled and the lowest empty state are means over any states that are degenerate with them. Those within 0.3 eV can differ, since a flatter band nearby can outweigh that state.", "The rest of the states lies in shells that aren't named, such as most elements' outer s, or in no orbital, as between the atoms. Most metals' empty p shells aren't projected on, so their neighbours' counts and shares take in part of that weight.", "The remaining notes are on the crystal's structure and ground state.", "r²SCAN makes azides too stable beside N₂. So an azide can seem stable though the real one would release energy by giving off N₂.", "The gap in r²SCAN+rVV10 is typically 20 to 30% too narrow, by our tests."], "caution": "Some of these results are doubtful; see the notes after them.", "values": {"filled_shells": {"Cd 4d": {"electrons_per_atom": 9.9, "centre_eV": -6.37, "lower_mark_eV": -7.8, "upper_mark_eV": -4.5}, "C 2p": {"electrons_per_atom": 2.7, "centre_eV": -5.45, "lower_mark_eV": -10.5, "upper_mark_eV": -1.5}, "O 2p": {"electrons_per_atom": 4.8, "centre_eV": -3.49, "lower_mark_eV": -7.9, "upper_mark_eV": -0.9}, "N 2p": {"electrons_per_atom": 3.1, "centre_eV": -4.77, "lower_mark_eV": -8.2, "upper_mark_eV": -0.3}, "H 1s": {"electrons_per_atom": 0.6, "centre_eV": -6.6, "lower_mark_eV": -10.1, "upper_mark_eV": -3.9}}, "shares_within_0.3_eV_of_the_valence_band_top_percent": {"N 2p": 68, "O 2p": 18, "C 2p": 6, "Cd 4d": 4, "the rest": 2}, "shares_within_0.3_eV_of_the_conduction_band_bottom_percent": {"C 2p": 54, "N 2p": 22, "O 2p": 19, "the rest": 5}, "shares_of_the_highest_filled_state_percent": {"N 2p": 60, "O 2p": 22, "C 2p": 9, "Cd 4d": 6, "the rest": 3}, "shares_of_the_lowest_empty_state_percent": {"C 2p": 54, "N 2p": 20, "O 2p": 15, "the rest": 10}}, "structure": {"cell": {"a": 6.56, "b": 7.798, "c": 9.325, "alpha": 98.6, "beta": 99.16, "gamma": 106.94}, "sites": [["Cd", "1a", 0, 0, 0], ["Cd", "1c", 0, 0.5, 0], ["C", "2i", 0.1487, 0.3312, 0.2794], ["C", "2i", 0.1889, 0.2664, 0.5365], ["C", "2i", 0.2077, 0.3937, 0.4453], ["C", "2i", 0.2285, 0.3232, 0.6881], ["C", "2i", 0.2759, 0.5789, 0.512], ["C", "2i", 0.3111, 0.6313, 0.664], ["O", "2i", 0.0484, 0.1626, 0.2309], ["O", "2i", 0.2007, 0.4517, 0.2039], ["O", "2i", 0.3108, 0.5549, 0.8939], ["O", "2i", 0.3598, 0.1327, 0.988], ["N", "2i", 0.1185, 0.7968, 0.1213], ["N", "2i", 0.2917, 0.8626, 0.2057], ["N", "2i", 0.2828, 0.5035, 0.7492], ["N", "2i", 0.4596, 0.9285, 0.2864], ["H", "2i", 0.145, 0.1221, 0.4886], ["H", "2i", 0.2174, 0.234, 0.7665], ["H", "2i", 0.2997, 0.6833, 0.4459], ["H", "2i", 0.3589, 0.7719, 0.7231], ["H", "2i", 0.4022, 0.0816, 0.9007], ["H", "2i", 0.4697, 0.2549, 0.0296]], "relaxed_in": "r²SCAN+rVV10", "starting_structure": "a measured one from the Crystallography Open Database"}, "ground_state": {"method": "r²SCAN+rVV10", "program": "our DFT code", "energy_above_hull_meV_per_atom": 327, "magnetic_order": "none"}, "notes_on_the_results": {"notes": ["What a shell has below the lowest energy that is counted, as in the 2s bands of N, O and F, is left out, so its count can be short. That limit may run through a band here, so the marks and centres of C 2p and H 1s may depend on it.", "The remaining notes are on the crystal's structure and ground state.", "The crystal's relaxation moved far from the starting structure."]}, "run_times": {"this_property": ["Our DFT code, r²SCAN+rVV10 single point with density of states (42 atoms, 48 k-points, 432-point k-mesh for the density of states): 1.9 min on 16 vCPUs (AMD EPYC)."]}}